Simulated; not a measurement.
{"property": "capture of carriers at a defect's level", "host": "silicon", "formula": "Si", "space_group": "Fd-3m", "defect": "Bi on a site of Si next to an interstitial Cl", "symbol": "Bi_Si–Cl_i", "level": "(+1/0)", "series": ["Capture at the levels of Bi_Si–Cl_i in silicon", "Capture at the (+1/0) level of Bi_Si in silicon, alone and with a neighbouring defect", "Capture at the (+1/0) level of Cl_i in silicon, alone and with a neighbouring defect"], "method": "Every value is calculated by DFT, and not measured, in our plane-wave PAW DFT code. Each is under its method's name: the screened hybrid HSE06; DD-r²SCAN, which is r²SCAN with a share of 1/ε∞ = 0.089 of unscreened exact exchange; the middle-range hybrid HISS; or plain r²SCAN, whose gap is too narrow. The cell has 216 sites, on r²SCAN's lattice, with a shifted 2×2×2 k-mesh and smooth cutoffs centred on 390 eV (HSE06 and HISS) and 360 eV (DD-r²SCAN and r²SCAN). Each charge's start came from a search of many sites, shapes and spins in r²SCAN and HSE06, on an earlier build. HSE06 relaxed those starts. To find two states that a downhill path joins, one charge's structure is then given the other charge and relaxed. Each method relaxed both states at those spins, and followed each along the line through the minima, with closed shells kept unpolarised. Lower electronic states were searched for at both minima's structures, and not at the other points. The points take a looser SCF tolerance than the default, which moved a test's energy by under 0.2 meV. Where the carrier leaves its orbital on the defect, the difference of the two curves is extended as a straight line. Levels have Kumagai and Oba's correction (Phys. Rev. B 89, 195205), and count from that method's own band edges. Cross-sections follow Alkauskas, Yan and Van de Walle (Phys. Rev. B 90, 075202), on each method's anharmonic curves. All take HSE06's electron–phonon coupling with the bands within 26 meV of the edge, uncorrected for the cell's charge, and a point charge's Sommerfeld factor at HSE06's harmonic mean mass. That analysis is by our own code. There is no spin–orbit coupling, dispersion term, vibrational entropy or narrowing of the gap by vibrations.", "lab_check": {"result": "This kind missed most of the marks that were set before it was compared with measurements. Only its levels passed. The figures are HSE06's, mostly for Si, Ge and GaN, and no gate oxide or silicon nitride was checked.", "levels": "Passed in HSE06 and DD-r²SCAN, and missed in the other two. 55 of 57 were found, and missed by 0.13 eV on average (10% of the gap), and by up to 0.67. DD-r²SCAN's missed by 0.13, HISS's by 0.18 and r²SCAN's by 0.28. Differences within a host missed by 0.14 eV, which is 90% of their mean size, though those over 0.2 eV had the right sign in 93% of pairs. The only three in oxides (Ga₂O₃ and ZnO) were all about 0.4 eV too shallow (34 to 71% of their depth). HSE06's gaps of GaN and AlN are 8% too narrow, and the other hybrids' 5 to 16% too wide. Oxides' gaps may be further off.", "relaxation_energies": "Missed. 20 were too large by 0.17 eV on average (53% of the measured mean), as an offset and not a factor, and the other hybrids' were larger still. In GaN about 0.07 eV of that comes from how the measured ones are defined. Changes within a host were good to 28%, and those over 0.1 eV had the right sign in 96% of pairs. Ten phonon energies were 37% too low, largely as they leave out the ions beyond the cell.", "light": "Missed. All 16 energies were too low, by 0.45 eV on average (17%; DD-r²SCAN's missed by 12% and HISS's by 11%) and by up to 1.3 in ZnO, though changes over 0.2 eV within a host all had the right sign. Ten widths in GaN were within 11% on average, but their order was unreliable.", "cross_sections": "Missed badly. 30 of 44 got a value. The 16 that release under three times their relaxation energy were off by a median factor of 10, and by up to 10⁵. The other 14 were off by a median factor of about 6,000, and by up to 10¹⁰ or more, nearly all too low, as were all 7 at attractive centres.", "barriers": "Missed. The cross-sections' own had a value for only 11, which missed by 0.02 eV on average, or as much as their size. Of the 16 classical barriers on the curves, 8 were under 0.1 eV, and the rest were 0.12 to 2.3 eV. So a high barrier or a small cross-section here doesn't show that the real capture is slow."}, "known_error": "A random sample, of 69 levels of 25 defects, was repeated in HSE06 in a cell about twice as large, at one k-point. In gaps over 2 eV the levels moved by 0.3% of the gap on average, the relaxation energies by 1.5% of their mean and the barriers by 5% of theirs. In narrower gaps those were 1.3%, 7% and 27%, the last mostly in a few cases. Cross-sections typically moved under twofold, but at worst by over 10⁵ (in Ge). By the later, fuller set of those repeats, about one in nine distances between the minima, and one in seven Huang–Rhys factors, moved by 10% or more. Searching 26 crossings in all coordinates changed their barriers by about 20% of their mean, and lowered 5 by over 0.1 eV. In a small cell, VASP's HSE06 repeated 172 sums of the two relaxation energies to 0.3% of their mean in the wider gaps, and to 0.5% in the narrower. In one more it ended in another electronic state, and was 55% higher. A barrier that rests on an extended curve is rough. Searching 61 defects again, with three times the random moves, found a lower state at 7 of their 183 stable charges (4%).", "definitions": "Q is the mass-weighted distance along the straight line from the higher charge's minimum (x = 0) to the lower's (x = 1). A charge's relaxation energy is its energy at the other's structure above its own minimum. Its phonon energy is from the cell's curvature along Q about that minimum, and its Huang–Rhys factor counts the phonons in its relaxation. A barrier on the curves is the least classical energy at which the two states meet, with the carrier at its band's edge. Tunnelling or a crossing off the line can make a real activation energy far lower, and a repulsive centre's field adds to it. Marcus's is (released − λ)²/4λ, for the mean relaxation energy λ, where the two are within twofold. A capture is inverted if it releases more than the final charge's relaxation energy. Light's energies are vertical ones, between the level and that band's edge. They're given where they lie in the gap and both charges keep the carrier on the defect, and don't show that it glows. A width is at half height, for a Gaussian. It takes one vibration along the line for all those in the cell, and so is narrower than they would give wherever soft and stiff ones both take part. A cross-section is for direct capture by many phonons alone, into one final structure, and is the coefficient over √(3kT/m), with the density-of-states mass. It leaves out capture through excited or hydrogen-like states, other vibrations, Auger capture and light, so a real one can be far larger. The carrier is taken to be in its band, though many oxides trap holes by themselves. A host's atom between the sites, with an empty site beside it, has sometimes just swung aside by about 1 Å, with its bonds whole. A small v is a vacancy.", "notes_with_values_in_HSE06_unless_they_name_another_method": ["Some of these results are doubtful; see the notes after them."], "band_gap_eV": {"HSE06": 1.14, "DD-r²SCAN": 1.15, "HISS": 1.42, "r²SCAN": 0.77}, "level_above_valence_band_eV": {"HSE06": 0.46, "DD-r²SCAN": 0.45, "HISS": 0.66, "r²SCAN": 0.23}, "distance_between_the_minima_u½Å": {"HSE06": 3.91, "DD-r²SCAN": 3.88, "HISS": 3.98, "r²SCAN": 3.87}, "longest_move_of_an_atom_Å": {"HSE06": 0.42, "DD-r²SCAN": 0.4, "HISS": 0.42, "r²SCAN": 0.42}, "states": [{"charge": 1, "net_spin_μB": 1, "structure_in_HSE06": "One Cl lies between the sites, with 1 Si at 2.11 Å and 1 Bi at 2.61 Å. One Bi lies between the sites, with 6 Si at 2.58 to 3.19 Å and 1 Cl at 2.61 Å. A 4-fold site of Si is empty, 1.44 Å from the Cl and 1.28 Å from the Bi. Those two atoms are 2.61 Å apart.", "relaxation_energy_eV": {"HSE06": 0.13, "DD-r²SCAN": 0.13, "HISS": 0.16, "r²SCAN": 0.11}, "phonon_energy_meV": {"HSE06": 9, "DD-r²SCAN": 9, "HISS": 10, "r²SCAN": 9}, "Huang_Rhys_factor": {"HSE06": 14.0, "DD-r²SCAN": 14.0, "HISS": 16.0, "r²SCAN": 12.0}}, {"charge": 0, "net_spin_μB": 0, "structure_in_HSE06": "One Cl lies between the sites, with 1 Si at 2.08 Å and 1 Bi at 2.73 Å. One Bi lies between the sites, with 9 Si at 2.61 to 3.35 Å and 1 Cl at 2.73 Å. A 4-fold site of Si is empty, 1.38 Å from the Cl and 1.47 Å from the Bi. Those two atoms are 2.73 Å apart.", "relaxation_energy_eV": {"HSE06": 0.13, "DD-r²SCAN": 0.13, "HISS": 0.16, "r²SCAN": 0.11}, "phonon_energy_meV": {"HSE06": 10, "DD-r²SCAN": 10, "HISS": 10, "r²SCAN": 9}, "Huang_Rhys_factor": {"HSE06": 14.0, "DD-r²SCAN": 13.0, "HISS": 15.0, "r²SCAN": 12.0}}], "electron_capture": {"reaction": "Bi_Si–Cl_i(+1) + e⁻ → Bi_Si–Cl_i(0)", "centre": "attractive", "energy_released_eV": {"HSE06": 0.68, "DD-r²SCAN": 0.7, "HISS": 0.76, "r²SCAN": 0.55}, "barrier_on_the_curves_eV": {"HSE06": "not found, as too few points count", "DD-r²SCAN": "not found, as too few points count", "HISS": "not found, as too few points count", "r²SCAN": "not found, as too few points count"}, "Marcus's_barrier_eV": {"HSE06": 0.59, "DD-r²SCAN": 0.64, "HISS": 0.58, "r²SCAN": 0.44}, "emitted_light_eV": {"HSE06": 0.56, "DD-r²SCAN": 0.57, "HISS": 0.6, "r²SCAN": 0.44}, "its_width_at_0_K_eV": {"HSE06": 0.07, "DD-r²SCAN": 0.07, "HISS": 0.08, "r²SCAN": 0.06}, "absorbed_light_that_frees_the_carrier_eV": {"HSE06": 0.82, "DD-r²SCAN": 0.83, "HISS": 0.91, "r²SCAN": 0.66}, "no_cross_section": "The curves give none."}, "hole_capture": {"reaction": "Bi_Si–Cl_i(0) + h⁺ → Bi_Si–Cl_i(+1)", "centre": "neutral", "energy_released_eV": {"HSE06": 0.46, "DD-r²SCAN": 0.45, "HISS": 0.66, "r²SCAN": 0.23}, "barrier_rests_on_an_extended_curve_in": "HSE06", "barrier_on_the_curves_eV": {"HSE06": "0.7 to 1.6, by where the extension begins", "DD-r²SCAN": "not found, as the level stops moving", "HISS": "not found, as too few points count", "r²SCAN": 0.08}, "Marcus's_barrier_eV": {"HSE06": 0.2, "DD-r²SCAN": 0.2, "HISS": 0.41, "r²SCAN": 0.03}, "emitted_light_eV": {"HSE06": 0.32, "DD-r²SCAN": 0.32, "HISS": 0.51, "r²SCAN": 0.12}, "its_width_at_0_K_eV": {"HSE06": 0.07, "DD-r²SCAN": 0.07, "HISS": 0.08, "r²SCAN": 0.06}, "absorbed_light_that_frees_the_carrier_eV": {"HSE06": 0.59, "DD-r²SCAN": 0.57, "HISS": 0.82, "r²SCAN": 0.33}, "direct_multiphonon_cross_section_at_300_K_cm²": {"r²SCAN": 3e-16}, "in_HSE06": {"coupling_eV_per_u½Å": 0.0023, "coupling_taken_at": "Bi_Si–Cl_i(+1)", "Sommerfeld_factor_at_300_K": 1.0}}, "agreement_between_methods": {"the_level_lies": {"in the gap's lower half": "HSE06, DD-r²SCAN, HISS and r²SCAN"}, "the_electron's_capture_is": {"inverted": "HSE06, DD-r²SCAN, HISS and r²SCAN"}, "the_hole's_capture_is": {"inverted": "HSE06, DD-r²SCAN, HISS and r²SCAN"}, "range_of_λ_among_the_hybrids_as_percent_of_its_mean": 20}, "atoms_in_HSE06": {"orbital_that_takes_the_carrier": "By Löwdin's projections at x = 0.5 and one k-point, which can make like atoms differ, it has 27% on Bi1 (mostly p), 13% on Si4 (mostly p), 7% on Si3 (mostly p) and 6% on Si2 (mostly p), and 8% on the half of the atoms that is furthest from the defect.", "bonds_and_near_distances_that_change_most_Å_from_+1_to_0": ["Si8–Bi1 3.190 → 3.052", "Si7–Bi1 3.118 → 2.984", "Cl1–Bi1 2.608 → 2.725", "Si6–Bi1 3.027 → 2.982", "Si2–Bi1 2.579 → 2.606", "Si1–Cl1 2.108 → 2.083"], "columns": "atom | place at x = 0, in Å from the defect's middle | move to x = 1, in Å | moments at x = 0 and 1, in μB", "nearest_atoms": ["Bi1 | 0.95 -0.72 -0.47 | 0.07 -0.08 -0.16 | 0.21 0.00", "Cl1 | -1.11 0.69 0.26 | -0.01 -0.30 0.29 | 0.05 0.00", "Si1 | -1.62 1.82 1.97 | -0.01 -0.01 0.02 | 0.03 0.00", "Si2 | 1.77 -1.57 1.82 | -0.02 0.03 -0.06 | 0.05 0.00", "Si3 | 1.79 1.58 -1.39 | -0.05 0.01 0.03 | 0.07 0.00", "Si4 | -1.37 -1.65 -1.47 | 0.00 0.01 0.01 | 0.12 0.00", "Si5 | -2.77 2.98 0.28 | 0.05 -0.03 -0.01 | 0.00 0.00", "Si6 | 3.02 -2.82 0.23 | 0.02 -0.01 0.02 | 0.03 0.00", "Si7 | 3.04 0.04 -2.66 | 0.00 0.03 0.01 | 0.02 0.00", "Si8 | 0.18 -2.88 -2.70 | -0.01 0.00 0.00 | 0.02 0.00", "Si9 | -2.67 0.06 3.08 | -0.05 0.03 0.05 | 0.00 0.00"]}, "curves_in_HSE06": {"columns": "x | Q in u½Å | the cell's energy in eV above its own minimum, of Bi_Si–Cl_i(+1) | of Bi_Si–Cl_i(0). Brackets mark a point that the curve leaves out, as one charge's electrons are changing their state there or before it, and a dash one that wasn't obtained.", "points": ["-2.85 | -11.14 | 2.006 | (2.487)", "-2.14 | -8.35 | 1.133 | 1.613", "-1.42 | -5.57 | 0.469 | 0.854", "-0.71 | -2.78 | 0.100 | 0.379", "0.00 | 0.00 | 0.000 | 0.129", "0.25 | 0.98 | 0.009 | 0.076", "0.50 | 1.96 | 0.035 | 0.036", "0.75 | 2.93 | 0.076 | 0.010", "1.00 | 3.91 | 0.131 | 0.000", "1.71 | 6.70 | 0.393 | 0.106", "2.42 | 9.48 | 0.902 | 0.521", "3.14 | 12.27 | (1.762) | 1.355", "3.83 | 14.97 | – | 2.609"]}, "host_crystal": {"primitive_cell_Å": ["0.0000 2.7221 -2.7221", "-2.7221 -2.7221 0.0000", "0.0000 2.7221 2.7221"], "supercell_matrix": [[-3, -6, -3], [-3, 0, 3], [-3, 0, -3]], "nearest_image_Å": 16.3, "means_over_directions_in_HSE06": {"optical_permittivity": 11.22, "static_permittivity": 11.2}, "masses_of_one_band_and_valley_in_HSE06": {"electron": {"density_of_states": 0.32, "harmonic_mean": 0.26}, "hole": {"density_of_states": 0.57, "harmonic_mean": 0.22}}}, "notes_on_the_results": {"notes_with_values_in_HSE06_unless_they_name_another_method": ["In Bi_Si–Cl_i(+1), Bi has left its site.", "Bi_Si–Cl_i(+1) is never the lowest charge (a negative U), by at least 0.11 eV: +2 and 0 are equal at 0.58 eV from the valence band's edge.", "In Bi_Si–Cl_i(0), Bi has left its site.", "In the search for starts this pair at +1 lay above its separated parts at every Fermi level, so there it isn't bound, and would last only while they can't move.", "In DD-r²SCAN the level stops moving along the line before it reaches the valence band. An excited state, which an extended curve may follow, or other motions could still take it there, so this doesn't show that holes are captured slowly."]}, "run_times": ["HSE06 relaxation and search for lower electronic states in our DFT code, 3 runs (217 atoms): 39 to 65 s each on one H100.", "HSE06 in our DFT code: both charges' relaxations, the points of both curves, and the searches for lower electronic states (217 atoms): 388 s on one H100.", "HSE06 relaxation of the perfect supercell, and band edges in the primitive cell, in our DFT code (216 atoms): 16 s on one H200.", "HSE06 electron–phonon couplings with the band edges in our DFT code (217 atoms): 347 s on one H100.", "DD-r²SCAN in our DFT code: both charges' relaxations, the points of both curves, and the searches for lower electronic states (217 atoms): 459 s on one H100.", "DD-r²SCAN relaxation of the perfect supercell, and band edges in the primitive cell, in our DFT code (216 atoms): 19 s on one H200.", "HISS in our DFT code: both charges' relaxations, the points of both curves, and the searches for lower electronic states (217 atoms): 443 s on one H100.", "HISS relaxation of the perfect supercell, and band edges in the primitive cell, in our DFT code (216 atoms): 29 s on one H200.", "r²SCAN in our DFT code: both charges' relaxations, the points of both curves, and the searches for lower electronic states (217 atoms): 2,952 s on 32 vCPUs (Intel Xeon 6975P-C).", "r²SCAN relaxation of the perfect supercell, and band edges in the primitive cell, in our DFT code (216 atoms): 34 s on 32 vCPUs (AMD EPYC)."]}